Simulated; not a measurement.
{"formula": "CaLa4Y2", "space_group": "R-3m", "property": "magnetic ground state among collinear orders", "method": {"name": "r²SCAN", "program": "dft", "known_error": "On metals with no moment on V to Ni or in an f shell in our tests, it told rightly whether a magnet has a net moment or is an antiferromagnet in 4 of 7, gave moments to 7 of 18 that have no magnetic order, and made weak magnets' moments several times too large. Its competing phases and elements may have used any of our builds. Put on one zero, their energies agreed within 0.13 meV per atom in nine of ten, but about one magnetic run in fifty ended in another state."}, "notes": ["The moments are spins alone, and a site's is that within a sphere whose radius is about 0.4 of its atom's shortest bond.", "A label such as La2 counts that element's sites, in the structure's order.", "r²SCAN can give a metal moments that are too large, or that the real one lacks, and can choose the wrong order."], "caution": "Some of these results are doubtful; see the notes after them.", "values": {"magnetic_order": "antiferromagnetic", "kind_of_order_is_decided_in_this_method": true, "net_moment_μB_per_formula_unit": 0.0, "list_of_orders": [{"order": "the ground state's order (spins opposed in all of the La2–La2 pairs at 6.94 Å and none at 15.09 Å)", "energy_meV_per_magnetic_atom": -18.3}, {"order": "spins opposed in none of the La2–La2 pairs at 6.94 Å and all at 15.09 Å (no moment on La)", "energy_meV_per_magnetic_atom": -14.1}, {"order": "parallel spins on La2 with Y opposed", "energy_meV_per_magnetic_atom": 0}, {"order": "no moments", "energy_meV_per_magnetic_atom": 88}]}, "structure": {"cell": {"a": 3.764, "c": 64.397}, "sites": [["Ca", "3a", 0, 0, 0], ["La", "6c", 0, 0, 0.1427], ["La", "6c", 0, 0, 0.2824], ["Y", "6c", 0, 0, 0.4298]], "relaxed_in": "r²SCAN", "starting_structure": "a calculated one from the Alexandria database"}, "ground_state": {"method": "r²SCAN", "program": "dft", "energy_above_hull_meV_per_atom": 14}, "notes_on_the_results": {"notes": ["By their coarse meshes of k-points, the list's energies can be several meV off.", "Spins are parallel out to 6.52 Å, and opposed in all of the La2–La2 pairs at 6.92 Å and in none at 7.53 Å. The spins form (001) layers 6.6 to 14.9 Å apart, two up and two down.", "This is the lowest state found from nine collinear starts. The list's distances and energies, per magnetic atom, are from rougher runs with fewer k-points, on the structure relaxed from parallel spins. With the two compared states relaxed and with the full k-points, this state lies 16.7 meV per magnetic atom below the state whose large La spins are parallel. The atoms that count as magnetic here are half of the La."]}}